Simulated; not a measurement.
{"formula": "YMoFe", "space_group": "R-3m", "property": "magnetocrystalline anisotropy and orbital moments", "method": {"name": "r²SCAN with spin–orbit coupling, in the projected form, by second variation, summed by tetrahedra, without the spins' canting", "program": "dft", "known_error": "On 20 ferromagnetic metals in our tests, given their measured structures and orders, it had the measured easy direction for 16 and the anisotropy constant within a factor of two for 10, but another order can reverse its sign. r²SCAN has no unique form for spins that can tilt. On 60 random magnets with small cells, in the DFT code but with smearing, older PAW data and coarser k-meshes, the spin–orbit part in its multicollinear form, which we trust less, differed from the projected form's by a median of 21%, and had the other sign for 6."}, "notes": ["In the calculated order, spins are parallel out to 4.60 Å, and opposed in all of the Fe1–Fe2 pairs at 4.72 Å and in none of the Fe2–Fe2 pairs at 5.10 Å. An element's sites are numbered as they come in the structure. The real crystal's pattern can be another.", "The anisotropy field is 2K/M, the magnetic hardness is √(K/μ₀M²), and the bound on the energy product is for a coercivity as large as that field.", "The anisotropy is for 0 K, and includes the dipolar energy. We haven't tested the orbital moments against measurements.", "The remaining notes are on the crystal's structure and ground state.", "r²SCAN puts the magnetic metals Cr, Fe and Co too low in energy beside many of their compounds, so one that has been made can seem unstable, most of all where that element is among its competing phases.", "r²SCAN can give a metal moments that are too large, or that the real one lacks, and can choose the wrong order."], "values": {"anisotropy_constant_MJ_per_m3": 0.4, "anisotropy_energy_meV_per_magnetic_atom": 0.14, "easy_axis": "c", "direction_is_clear_of_the_k_point_error": true, "anisotropy_field_T": 4.1, "magnetic_hardness_parameter": 2.86, "bound_on_the_energy_product_kJ_per_m3": 12, "spin_magnetisation_T": 0.25, "orbital_moments_μB": {"spins along c": {"Y1": -0.009, "Y2": -0.004, "Y3": -0.007, "Fe1": 0.049, "Fe2": 0.046, "Fe3": 0.052}, "spins along a": {"Y1": -0.005, "Y2": -0.008, "Y3": -0.007, "Fe1": 0.056, "Fe2": 0.05, "Fe3": 0.048}}}, "structure": {"cell": {"a": 5.314, "c": 40.526}, "sites": [["Y", "6c", 0, 0, 0.2327], ["Y", "6c", 0, 0, 0.3191], ["Y", "6c", 0, 0, 0.4609], ["Mo", "18h", 0.1653, 0.8347, 0.6094], ["Fe", "3a", 0, 0, 0], ["Fe", "6c", 0, 0, 0.1165], ["Fe", "9d", 0.5, 0, 0.5]], "relaxed_in": "r²SCAN", "starting_structure": "a calculated one from the Alexandria database"}, "ground_state": {"method": "r²SCAN", "program": "dft", "energy_above_hull_meV_per_atom": 111, "magnetic_order": "ferrimagnetic"}, "notes_on_the_results": {"notes": ["Spin–orbit coupling is added to the collinear state by second variation. In r²SCAN the spin moments within atomic spheres are Y1 −0.27, Y2 0.12, Y3 −0.45, Fe1 −2.92, Fe2 2.71, Fe3 2.66 μB. The magnetic atoms are taken to be those of Fe1, Fe2 and Fe3.", "The easy axis is c. Spins at right angles to it, along a, cost 0.137 meV per magnetic atom more, so K = 0.400 MJ/m³, to within about 0.014 from the k-points and how they are summed.", "In meV per magnetic atom, the energy along a less that along c is made of +0.153 from spin–orbit coupling in second variation with smearing, +0.010 from removing the smearing and −0.025 from the dipolar fields between the atoms (without a sample's shape). Half the change in each element's spin–orbit energy is Y −0.040, Mo +0.158, Fe +0.032. That splits what two elements cause together equally between them, and would add up to the first part if second order were exact.", "Orbital moments are means over a site's atoms, projected on orthogonalised (Löwdin) atomic orbitals, in second variation, and positive where parallel to the atom's spin.", "The dipolar part is summed over the spin density of the run without spin–orbit coupling. It leaves out each atom's field on itself, taking an atom to be all the points that lie nearest to it.", "In its projected form, r²SCAN sees the spin density only along the direction that is being tested, so a tilt of the spins away from that direction has no exchange field. Symmetry lets the spins cant when they lie along some of these directions. The projected form leaves out the energy of that canting, which can exceed the whole anisotropy, and reverse its sign.", "The finest k-mesh has 968 points. The directions' energies are summed on it by tetrahedra, which have no smearing but converge more slowly with the k-mesh. The density, the spin and orbital moments and the elements' shares have a Gaussian smearing of 0.1 eV. The PAW data and the cutoff, of 561 eV, are the defaults of the DFT code."]}, "run_times": {"this_property": ["r²SCAN single point (18 atoms, 121 k-points, spin-polarised): 85 s on 4 vCPUs (Intel Xeon).", "NumPy and SciPy, dipolar sum over the spin density: 27 s on 4 vCPUs (Intel Xeon).", "r²SCAN single point with force-theorem magnetic anisotropy, continued from the converged state, 2 runs (18 atoms, 121 k-points, spin-polarised): 6.0 min and 14 min (968-point k-mesh for the non-self-consistent bands) on 4 vCPUs (Intel Xeon).", "Together these used 86 vCPU-minutes."]}}